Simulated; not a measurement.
{"step": "BCl3* → BCl2* + Cl*", "face": "Rh(100)", "about": "Part of a network of reactions for the thermal atomic layer deposition of Rh on itself. The slab was cut from the crystal at rev-vdW-DF2's lattice (a = 3.811 Å), and is 7.6 Å thick, with its lowest 60% of atoms held. In rev-vdW-DF2 its surface energy is 14% above that of the lowest face that was tried, (111). In rev-vdW-DF2's tests of this slab with Cl, CO and an adatom, a finer k-mesh than the energies' moved an energy of adsorption by up to 0.01 eV (0.6%), a wider cell (where the site was the same) by 0.007 eV (0.4%), and more held layers by 0.02 eV (1.1%), where the percentages are of those energies' mean size.", "method": "Plane-wave PAW DFT in our DFT code. rev-vdW-DF2 made the structures and vibrations, from starts that learned potentials proposed, and r²SCAN+rVV10, optB88-vdW and RPBE are single points on those structures. optB88-vdW is close kin to rev-vdW-DF2, so their agreement shows little, and RPBE has no dispersion, so it binds large fragments too weakly. A star marks what is adsorbed. Each fragment is alone in its cell on a clean face, where a film that grows is crowded and rough. Energies are electronic, with no zero-point energy unless they say so. The slab is Rh80, with its lowest 48 atoms held, in a cell of 1.16 nm² by 25 Å, with a dipole correction. Its k-mesh is 2×2 shifted for structures and 3×3 for energies, which are extrapolated from a Gaussian smearing of 0.2 eV. Each energy had a search for lower electronic states. rev-vdW-DF2's also tested for a magnet, and the other methods have spin only where it found one. Wavenumbers are with the slab held still, so by the reduced mass the stretch of a bond to one of its atoms is too low, by up to about half where that atom is much the lighter. Reactants and products are each at their lowest found, and apart, from runs that aren't among those timed here. Free molecules and solids were relaxed in rev-vdW-DF2 too, in cells and meshes of their own, and each method has one cutoff for them and the slab. Atoms count as bonded within 1.22 times the sum of their covalent radii plus 0.1 Å, and hollows of different stacking aren't told apart.", "search": "The learned potential PET-MAD began 18 scans and 40 guesses with the bonds half made, and refined the lowest, which it also tried at 24 other places. Another learned potential climbed from 32 copies of the lowest tops. DFT tried 2 of the lowest paths, and a lower one may exist. Moves between sites and conformers are taken to be faster than the step. One calculator jumped between all these structures, which is the likely cause of any warning on its trajectory's energy.", "known_errors": ["Against 15 barriers of small molecules on Ru, Rh, Ir and NiAl, derived from measurements (three are those of functionals that match molecular beams, one of them RPBE), the mean absolute error was 0.41 eV (46% of the mean size) in rev-vdW-DF2, 0.50 (55%) in r²SCAN+rVV10, 0.35 (39%) in optB88-vdW and 0.16 (18%) in RPBE. On average rev-vdW-DF2 put the 7 from the gas 0.56 eV (77%) too low, the 5 splittings on the surface 0.29 eV (31%) too low and the 3 recombinations 0.28 eV (22%) too high. In rev-vdW-DF2, 29 differences between them of over 0.2 eV (0.87 on average) were 58% off, and 86% had the right sign. So rev-vdW-DF2 missed our pass mark (0.2 eV and 25%, with differences under 50% off and 85% right in sign). RPBE met it. Trends between faces are barely tested. No measured case had a halogen, a precursor or a large ligand, or was on Mo or a silicide.", "A random 162 steps were searched again on PET-MAD alone, about three times as hard and from another seed. In rev-vdW-DF2 its top was over 0.1 eV lower (about 14% of a typical barrier) in 24, and that much higher in 11. Only 10 of the lower ones were converged saddles that lead to the products, and those were at most 0.5 eV lower.", "As a test of the program alone, VASP made r²SCAN+rVV10 single points on the same structures for 1099 steps of smaller fragments without spin. Its barriers differed from our DFT code's by a mean 0.004 eV (0.6% of their mean size), and by at most 0.03."], "outcome": "The top is a saddle that was converged on DFT's forces, with a negative curvature along its mode. DFT relaxations from its two sides gave the structures before and after it. Those could stop at 0.05 eV/Å, so either may be a shelf and no true minimum.", "top_above_the_reactants_eV": {"rev-vdW-DF2": 0.05, "r²SCAN+rVV10": 0.08, "optB88-vdW": -0.01, "RPBE": -0.03, "range": "0.11 eV, of values near zero (0.09 eV without RPBE)"}, "top_above_the_free_molecule_eV": {"rev-vdW-DF2": -1.58, "r²SCAN+rVV10": -1.94, "optB88-vdW": -1.57, "RPBE": -0.3, "range": "1.64 eV, 122% of their mean size (0.37 eV without RPBE)", "signs": "agree"}, "reaction_energy_eV": {"rev-vdW-DF2": -1.01, "r²SCAN+rVV10": -1.15, "optB88-vdW": -1.0, "RPBE": -0.97, "range": "0.18 eV, 17% of their mean size (0.15 eV without RPBE)", "signs": "agree"}, "rates": {"about": "By transition-state theory, at kT/h over the highest in free energy of the top and the two sides, with no tunnelling, diffusion or count of equivalent paths. Where two fragments meet, a constant is per site, and is to be multiplied by both coverages. The adsorbate's atoms vibrate harmonically on a rigid slab, with imaginary modes and those under 50 cm⁻¹ raised to that, which understates the entropy of what is loosely bound.", "°C": [200, 300, 400], "forward": {"rev-vdW-DF2_zero_point_change_to_the_top_eV": -0.01, "rev-vdW-DF2_prefactor_over_the_top_at_300_°C_per_s": "7.0e+12", "log10_rate_constant_per_s": {"rev-vdW-DF2": [12.5, 12.5, 12.6], "r²SCAN+rVV10": [12.1, 12.3, 12.4], "optB88-vdW": [13.0, 13.0, 13.0], "RPBE": [13.0, 13.1, 13.1], "range": [0.9, 0.8, 0.7], "range_without_RPBE": [0.9, 0.7, 0.6]}}, "backward": {"rev-vdW-DF2_zero_point_change_to_the_top_eV": 0.0, "rev-vdW-DF2_prefactor_over_the_top_at_300_°C_per_s": "3.7e+12", "log10_rate_constant_per_s": {"rev-vdW-DF2": [1.3, 3.3, 4.6], "r²SCAN+rVV10": [-0.5, 1.8, 3.4], "optB88-vdW": [2.0, 3.9, 5.2], "RPBE": [2.3, 4.2, 5.5], "range": [2.8, 2.4, 2.1], "range_without_RPBE": [2.5, 2.1, 1.8]}}, "from_the_gas": {"about": "Of an ideal gas that is trapped at every collision, and then either leaves or takes this step, on 15 sites a nm².", "collisions_per_site_and_s_at_10_Pa": [7500.0, 6800.0, 6300.0], "log10_chance_per_collision": {"rev-vdW-DF2": [0.0, 0.0, 0.0], "r²SCAN+rVV10": [0.0, 0.0, 0.0], "optB88-vdW": [0.0, 0.0, 0.0], "RPBE": [-1.2, -1.4, -1.6], "range": [1.2, 1.4, 1.6], "range_without_RPBE": [0.0, 0.0, 0.0]}}}, "in_rev-vdW-DF2": {"apart": {"BCl3*": "Cl to 2 Rh; B to 2 Rh; Cl to 1 Rh (×2)", "Cl*": "Cl to 4 Rh", "BCl2*": "B to 2 Rh; Cl to 2 Rh"}, "along_the_path": {"before": {"eV_against_the_top_on_the_structures_mesh": -0.01, "parting_B2–Cl3_Å": 2.01, "bonded": "Cl to 1 Rh; B to 1 Rh; Cl to 2 Rh"}, "top": {"eV_against_the_top_on_the_structures_mesh": 0.0, "parting_B2–Cl3_Å": 2.23, "bonded": "Cl to 1 Rh; B to 1 Rh; Cl to 2 Rh"}, "after": {"eV_against_the_top_on_the_structures_mesh": -1.07, "parting_B2–Cl3_Å": 5.48, "bonded": "Cl to 2 Rh; B to 2 Rh; Cl to 4 Rh"}}, "at_the_top": {"bonds_to_the_slab_Å": {"Cl1–Rh(s)": [2.46], "B2–Rh(s)": [2.05], "Cl3–Rh(s)": [2.41, 2.46]}, "own_bonds_Å": {"Cl1–B2": 1.87, "B2–Cl3": 2.23, "B2–Cl4": 1.78}, "bader_charge_e": -0.33, "bader_charges_e": {"Cl1": -0.57, "B2": 1.31, "Cl3": -0.41, "Cl4": -0.66}, "work_function_eV": {"clean": 5.37, "with_it": 5.38}, "d_band_centre_of_the_bonded_atoms_when_clean_eV": -1.69, "largest_move_of_a_slab_atom_Å": 0.09, "wavenumbers_cm-1": "172i 48 66 81 106 173 197 208 244 335 578 751", "structure_Å": "Cl1 0.00 0.00 2.45; B2 -1.65 0.76 1.98; Cl3 -1.06 2.91 2.03; Cl4 -2.91 0.61 3.23; Rh(s) 0.40 0.39 0.05; Rh(s) -2.29 0.43 0.06; Rh(s) -2.41 3.12 0.05; Rh(s) 0.41 3.13 0.07"}}, "notes": ["No barrier was sought between the gas and its adsorbed state.", "In RPBE the top lies below the reactants or the products, so the barrier is only the rise to the higher of those."], "run_times": ["a search for a fragment's poses with the learned potential PET-MAD (84 atoms): 582 s on 16 vCPUs (AMD EPYC).", "a search for a step's saddles with the learned potential PET-MAD (84 atoms): 1,513 s on 16 vCPUs (Intel Xeon).", "rev-vdW-DF2 search for a saddle and its ends in our DFT code, with the learned potential PET-MAD choosing the steps (84 atoms): 4,123 s on 16 vCPUs (Intel Xeon).", "rev-vdW-DF2 relaxation of a slab in our DFT code (80 atoms): 67 s on 16 vCPUs (Intel Xeon).", "rev-vdW-DF2 single point on a slab in our DFT code, with a search for lower electronic states, 3 runs (80 to 84 atoms): 36 to 509 s each on 16 vCPUs (AMD EPYC).", "r²SCAN+rVV10 single point on a slab in our DFT code, with a search for lower electronic states, 2 runs (80 to 84 atoms): 157 to 337 s each on 16 vCPUs (AMD EPYC, Intel Xeon).", "optB88-vdW single point on a slab in our DFT code, with a search for lower electronic states, 2 runs (80 to 84 atoms): 108 to 129 s each on 16 vCPUs (Intel Xeon).", "RPBE single point on a slab in our DFT code, with a search for lower electronic states, 2 runs (80 to 84 atoms): 61 to 153 s each on 16 vCPUs (AMD EPYC, Intel Xeon).", "searches for saddles and their ends with a learned potential, and not DFT (84 atoms): 18 s on one shared H100.", "rev-vdW-DF2 force constants of an adsorbate by finite differences in our DFT code (84 atoms): 465 s on 16 vCPUs (AMD EPYC)."]}